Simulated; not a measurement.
{"formula": "Sr5CaMg6", "space_group": "Immm", "property": "optical response and colour of a metal", "method": {"name": "r²SCAN", "program": "dft", "known_error": "In our tests on 21 metals, its reflectance near 633 nm missed the measured one by 4 percentage points in the median, but by 19 to 28 in copper, TiN and AuAl₂, and in an earlier test by 38 in VN."}, "notes": ["The spectrum is that of independent particles, without local fields or spin–orbit coupling. The free electrons' damping isn't calculated, but taken as 0.1 eV. The transitions between bands are smeared by 0.1 eV, and their lifetimes, which would smooth peaks and dips, are left out.", "A reflectance is a flat surface's at normal incidence, and the colour is that of its mirror reflection in daylight. They and ε are means over polarisations. The film is free-standing and has that mean ε, and the sunlight is AM1.5G. The sphere is far smaller than the wavelength, and a value for a range is a mean over photon energy. The dip is the lowest clear local minimum from 390 to 750 nm, and its place is only rough.", "The lowest plasmon is taken as the first energy at which ε₁ rises through zero with an ε₂ under 2, or under 5 if that zero is sharp. The strongest peak of energy loss can lie far higher. Over 8 eV ε₁ often grazes zero, so the plasmon can be many eV wide, and another zero could have counted. Its energy hasn't been tested against measurement."], "structure": {"cell": {"a": 5.874, "b": 8.345, "c": 17.628}, "sites": [["Sr", "2a", 0, 0, 0], ["Sr", "4i", 0, 0, 0.3284], ["Sr", "4j", 0.5, 0, 0.1644], ["Ca", "2d", 0.5, 0, 0.5], ["Mg", "4h", 0, 0.2299, 0.5], ["Mg", "8l", 0, 0.2602, 0.162]], "relaxed_in": "r²SCAN", "starting_structure": "a calculated one from the Alexandria database"}, "values": {"unscreened_plasma_energy_of_free_electrons_eV": 4.16, "least_unscreened_plasma_energy_over_polarisations_eV": 3.93, "polarisation_of_plasmon_and_onset": "along b", "lowest_plasmon_eV": 9.31, "interband_onset_eV": null, "reflectance_percent": {"450 nm": 58, "550 nm": 62, "633 nm": 55, "650 nm": 54}, "permittivity_at_633_nm": {"ε1": -4.7, "ε2": 12}, "dip_in_reflectance": {"wavelength_nm": 700, "reflectance_percent": 52}, "interband_ε2": {"0.5 eV": 47, "0.75 eV": 17, "1 eV": 12, "1.25 eV": 8.5, "1.5 eV": 8.3, "2 eV": 12, "3 eV": 4.6, "5 eV": 1.5}, "plasmonic_quality_−ε1/ε2_at_633_nm": 0.39, "colour_CIELAB": {"L*": 82, "a*": -5, "b*": 1, "C*": 6}, "sunlight_absorbed_by_an_opaque_piece_percent": 34, "daylight_through_a_10_nm_film_percent": 38, "width_of_hyperbolic_range_eV": 0.0, "absorption_of_a_small_sphere_in_water_um2_per_um3": {"400 to 700 nm": 35, "700 to 1350 nm": 9.9}, "mean_interband_ε2_from_800_to_2500_nm": 15}, "ground_state": {"method": "r²SCAN", "program": "dft", "energy_above_hull_meV_per_atom": 41, "magnetic_order": "none"}, "notes_on_the_results": {"notes": ["The free electrons' plasma energy is 4.16 eV (3.9 along a, 4.4 along b and 4.1 along c). The plasmon is given for light polarised along b, where the crystal conducts best. With the transitions between bands, the lowest plasmon lies at 9.31 eV, where that polarisation's ε₁ rises through zero and ε₂, with the free electrons' part, is 0.22.", "Up to 8 eV, the mean ε₂ of the transitions between bands has a local peak of 12 at 2.0 eV. For light polarised along b, the ε₂ of the transitions between bands is already over 1 at 0.3 eV, the lowest energy that is looked at, so no onset is given. A clear window, in which it stays under 1 just above the plasmon, is looked for only where the plasmon lies under 5 eV.", "Between 0.5 and 5 eV, a small sphere of it in water absorbs with its most prominent peak at 4.22 eV, where its cross-section for each volume is 209 μm² per μm³ and ε is −2.9 + 1.9i. The sphere's plasmon needs ε₁ near −3.5 and a small ε₂."]}, "run_times": {"this_property": ["r²SCAN single point with independent-particle optics (12 atoms, 144 k-points, 207 bands, k·p interpolation between the k-points): 3.1 min on 4 vCPUs (AMD EPYC)."]}}